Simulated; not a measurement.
{"formula": "WMo3Te4Se4", "space_group": "P3m1", "property": "Bader charges", "method": {"name": "r²SCAN+rVV10, with Bader's analysis of the density", "program": "our DFT code", "known_error": "In our tests on over 100 crystals, our DFT code's and VASP's mean charges of an element differed by 0.01 e in the median, and by about 0.3 e at most, in perchlorates, where our DFT code's match a calculation with all the electrons."}, "notes": ["Sites are numbered by element in the order of the structure's list, and are given only where an element's atoms differ by 0.05 e or more.", "A Bader charge is not an oxidation state: in a salt it's usually smaller, and in an alloy it also counts how the atoms share the space.", "Our own script averages the atoms' charges, and gives any maximum of the density on a bond between two like atoms of a non-metal or metalloid to those atoms.", "The values leave out spin–orbit coupling.", "The remaining notes are on the crystal's structure and ground state.", "The ground state's two gaps alone don't show whether spin–orbit coupling has inverted the bands.", "With spin–orbit coupling a gap in r²SCAN+rVV10 is usually too narrow, unless the bands are inverted, so it needn't be nearer the real one than the gap without."], "caution": "The crystal's structure or ground state is in some doubt; see the notes after the results.", "structure": {"cell": {"a": 3.419, "c": 27.316}, "sites": [["W", "1a", 0, 0, 0], ["Mo", "1a", 0, 0, 0.4857], ["Mo", "1b", "1/3", "2/3", 0.2497], ["Mo", "1b", "1/3", "2/3", 0.7354], ["Te", "1a", 0, 0, 0.668], ["Te", "1a", 0, 0, 0.8029], ["Te", "1b", "1/3", "2/3", 0.0676], ["Te", "1b", "1/3", "2/3", 0.9323], ["Se", "1a", 0, 0, 0.1904], ["Se", "1a", 0, 0, 0.3091], ["Se", "1b", "1/3", "2/3", 0.4263], ["Se", "1b", "1/3", "2/3", 0.5451]], "relaxed_in": "r²SCAN+rVV10", "starting_structure": "a calculated one from the Alexandria database"}, "values": {"mean_charges_e": {"W": 0.69, "Mo": 0.94, "Te": -0.32, "Se": -0.56}, "charges_of_unlike_sites_e": {"Mo1": 1.1, "Mo2": 1.1, "Mo3": 0.63}, "mean_basin_volumes_Å3": {"W": 16.2, "Mo": 14.8, "Te": 28.6, "Se": 25.3}}, "ground_state": {"method": "r²SCAN+rVV10", "program": "our DFT code", "energy_above_hull_meV_per_atom": 52, "magnetic_order": "none"}, "notes_on_the_results": {"notes": ["The remaining notes are on the crystal's structure and ground state.", "In r²SCAN+rVV10, a gap as narrow as this crystal's is often half the real one, or less."]}, "run_times": {"this_property": ["Our DFT code, r²SCAN+rVV10 single point with Bader charges (12 atoms, 144 k-points): 64 s on 4 vCPUs (AMD EPYC)."]}}